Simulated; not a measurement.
{"formula": "RbTl2ZnCl5", "space_group": "I4/mcm", "property": "spin–orbit splittings at the band edges", "method": {"name": "r²SCAN with spin–orbit coupling", "program": "dft", "known_error": "In our tests on 11 semiconductors with no atom heavier than tellurium, r²SCAN's split-off energies were typically 5% under the measured ones (in Carrier and Wei, arXiv:cond-mat/0403409), while its gaps are usually too narrow, and its spin splittings have had only one test against measurement (Sakano et al., arXiv:1205.3005)."}, "notes": ["The bands, and so the gap, were made self-consistent with spin–orbit coupling, with no atom moved.", "The crystal has an inversion, which with time reversal keeps every level twofold, so no band's spins are split.", "Coordinates of k are in the reciprocal axes of the conventional cell.", "The remaining notes are on the crystal's structure and ground state.", "Without spin–orbit coupling, the gap in r²SCAN+rVV10 of a halide of Tl or Pb is typically about 10% too narrow.", "With spin–orbit coupling a gap in r²SCAN+rVV10 is usually too narrow, so it needn't be nearer the real one than the gap without."], "values": {"r²SCAN_gap_without_the_coupling_eV": 3.63, "r²SCAN_gap_with_the_coupling_eV": 3.37, "valence_top_at": "zone-boundary point k = (0, 0, 1)", "conduction_bottom_at": "zone-boundary point k = (0, 0, 1)", "valence_spin_splitting_meV": 0, "valence_spin_splitting_coefficient_α_eV_Å": 0, "conduction_spin_splitting_meV": 0, "conduction_spin_splitting_coefficient_α_eV_Å": 0}, "structure": {"cell": {"a": 8.321, "c": 14.403}, "sites": [["Rb", "4a", 0, 0, 0.25], ["Tl", "8h", 0.1576, 0.6576, 0], ["Zn", "4b", 0, 0.5, 0.25], ["Cl", "4c", 0, 0, 0], ["Cl", "16l", 0.1524, 0.6524, 0.3456]], "relaxed_in": "r²SCAN+rVV10", "starting_structure": "a calculated one from the Alexandria database"}, "ground_state": {"method": "r²SCAN+rVV10", "program": "dft", "energy_above_hull_meV_per_atom": 0, "magnetic_order": "none"}, "notes_on_the_results": {"notes": ["Without the coupling, neither edge is a threefold level that lies clear of the other bands, so no split-off energy is given."]}, "run_times": {"this_property": ["r²SCAN single point, 2 runs (18 atoms): 5 s (16 k-points) and 8 s (75 k-points) on 4 vCPUs (AMD EPYC).", "r²SCAN single point with band energies (18 atoms, 16 k-points, bands at 38 k-points): 5 s on 16 vCPUs (AMD EPYC).", "r²SCAN single point with band energies (18 atoms, 16 k-points, bands at 11 k-points): 8 s on 4 vCPUs (AMD EPYC).", "r²SCAN+SOC single point with band energies (18 atoms, 16 k-points, with a search for the band edges over many further k-points): 23 s on 16 vCPUs (AMD EPYC).", "Together these used 8.9 vCPU-minutes."]}}